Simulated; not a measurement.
{"formula": "MoMn4Ga", "space_group": "F-43m", "property": "magnetic ordering temperature, exchange couplings and magnons", "method": {"name": "r²SCAN linear response, with a classical Monte Carlo", "program": "The DFT code and UppASD 6.0.2"}, "notes": ["The spins are turned slightly, with all the electrons free to relax, and the energy is mapped on E = −Σ J e·e over pairs of unit vectors, so a positive J favours parallel spins.", "The model leaves out anisotropy, which can hold a collinear order against a small gain.", "The Curie–Weiss temperature is much rougher than an ordering temperature, and can have the wrong sign where couplings compete.", "A coupling's neighbours are the number of such pairs that an atom of its first site has, on average.", "The remaining notes are on the crystal's structure and ground state.", "r²SCAN can give a metal moments that are too large, or that the real one lacks, and can choose the wrong order."], "caution": "Some of these results are doubtful; see the notes after them.", "structure": {"cell": {"a": 6.763}, "sites": [["Mo", "4a", 0, 0, 0], ["Mn", "16e", 0.6239, 0.6239, 0.6239], ["Ga", "4c", 0.25, 0.25, 0.25]], "relaxed_in": "r²SCAN", "starting_structure": "a calculated one from the Alexandria database"}, "values": {"neel_temperature_K": null, "mean_field_temperature_K": null, "curie_weiss_temperature_K": -616, "model_keeps_the_order": false, "magnon_bandwidth_meV": null, "mean_spins_with_what_they_induce_μB": {"Mn": 1.79}, "chief_couplings": [{"pair": "Mn–Mn", "distance_Å": 2.37, "neighbours": 3, "spins": "67% opposed", "J_meV": -68.9}, {"pair": "Mn–Mn", "distance_Å": 2.41, "neighbours": 1, "spins": "parallel", "J_meV": -50.6}, {"pair": "Mn–Mn", "distance_Å": 2.41, "neighbours": 2, "spins": "parallel", "J_meV": -2.9}, {"pair": "Mn–Mn", "distance_Å": 4.14, "neighbours": 4, "spins": "opposed", "J_meV": 14.2}, {"pair": "Mn–Mn", "distance_Å": 4.14, "neighbours": 4, "spins": "opposed", "J_meV": -7.6}, {"pair": "Mn–Mn", "distance_Å": 4.14, "neighbours": 4, "spins": "parallel", "J_meV": 4.5}, {"pair": "Mn–Mn", "distance_Å": 4.78, "neighbours": 12, "spins": "67% opposed", "J_meV": {"from": -14.1, "to": 26.8}}, {"pair": "Mn–Mn", "distance_Å": 6.31, "neighbours": 4, "spins": "opposed", "J_meV": 5.8}, {"pair": "Mn–Mn", "distance_Å": 6.31, "neighbours": 4, "spins": "opposed", "J_meV": 2.6}, {"pair": "Mn–Mn", "distance_Å": 6.31, "neighbours": 4, "spins": "parallel", "J_meV": 0.5}, {"pair": "Mn–Mn", "distance_Å": 6.34, "neighbours": 4, "spins": "opposed", "J_meV": 5.1}, {"pair": "Mn–Mn", "distance_Å": 6.34, "neighbours": 4, "spins": "parallel", "J_meV": 1.7}, {"pair": "Mn–Mn", "distance_Å": 6.34, "neighbours": 4, "spins": "opposed", "J_meV": 0.2}, {"pair": "Mn–Mn", "distance_Å": 7.17, "neighbours": 18, "spins": "33% opposed", "J_meV": {"from": -6.9, "to": 3.3}}]}, "ground_state": {"method": "r²SCAN", "program": "dft", "energy_above_hull_meV_per_atom": 254, "magnetic_order": "antiferromagnetic"}, "notes_on_the_results": {"notes": ["In this calculation it is a metal.", "All of one atom's couplings add up to: Mn −12.9 meV. In such a sum each counts as positive where it favours this order. The model fades them out between 12 and 24 Å, and each sum is of the faded ones, though the chief couplings are given whole. Couplings that aren't listed change these sums markedly. Pairs that the crystal's symmetry relates have different couplings in this order, which no Heisenberg model on a rigid lattice would give. One cause may be that the order strains the cell, so that the pairs' lengths differ from those listed by up to 0.06 Å. The couplings are therefore averaged, and then add up to: Mn −30.4 meV. In the model, parallel spins lie 64 meV per spin above this order, with the structure held.", "Cooled in UppASD, the model ends in a spiral or canted state, 90 meV per spin below this order. In that state the Mn–Mn pairs at 2.41 Å that are parallel in this order have a mean cosine of −0.33, and the Mn–Mn pairs at 4.78 Å that are opposed in this order have a mean cosine of +0.08. That is for the averaged couplings. With those that were calculated, a small turn lowers this order's energy markedly, so a canted state or another order may lie lower.", "In a classical Monte Carlo (UppASD) the cooled state orders at 158 K, against 573 K in mean field. Since that state isn't the collinear order that was calculated, neither of its temperatures is given as a value. Couplings from small turns may not hold so far from the calculated order, so they suggest only that turning some spins would lower it.", "The response is on a k-mesh of 576 points, with a smearing of 0.1 eV.", "A metal's distant couplings converge slowly. In our test on 142 metals of up to 16 atoms, by the force theorem, a k-mesh 1.5 times as fine, with the couplings faded out by 36 Å, changed the mean-field temperature by a median 1%. It changed those stiffnesses and magnon speeds that we would give as values by a median 3%, and one in ten by over 14%, and it reversed the order's stability against small turns in 9 of the metals.", "The remaining notes are on the crystal's structure and ground state.", "In its magnetic order, a distortion strains the crystal by up to 0.7% and shifts atoms by up to 0.04 Å, which is averaged out in the structure that is given."]}, "run_times": {"this_property": ["r²SCAN single point (12 atoms, 96 k-points, spin-polarised, light settings): 23 s on 4 vCPUs (Intel Xeon).", "r²SCAN single point with exchange couplings (12 atoms, 576 k-points, spin-polarised): 74 min on 16 vCPUs (Intel Xeon).", "UppASD, classical Heisenberg Monte Carlo temperature scan with the model's ground state (8 spins and 12,064 couplings per cell, supercells of some thousands of spins): 35 min on 4 vCPUs (AMD EPYC).", "Together these used 22 vCPU-hours."]}}